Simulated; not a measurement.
{"formula": "CeO2", "space_group": "Fm-3m", "property": "Seebeck coefficient against doping and temperature", "of": {"carriers": "electrons"}, "method": {"name": "Boltzmann equation at a constant relaxation time, on HSE06's bands with spin–orbit coupling, as our own script fitted them to its levels and r²SCAN's", "program": "The DFT code and BoltzTraP2 26.3.1", "known_error": "In our only tests with gaps over 1 eV in r²SCAN, on three oxides and TiCoSb, whose gaps reach 2.2 eV, it fell short of all 14 measured coefficients, typically by a third."}, "notes": ["BoltzTraP2 interpolated the bands from 174 k-points that symmetry leaves distinct, and misses further points near the edges by about 1 meV.", "Each mass is that of one parabolic band with as many electrons and the same conductivity or Seebeck coefficient.", "While one sign of carrier conducts, the coefficient depends on how the relaxation time changes with energy, and not on its length. The second set of values has scattering in proportion to the density of states, which in doped crystals missed measurements by more, nearly always falling short, and sometimes had the wrong sign.", "Doping only moves the Fermi level in the static crystal's bands, which is crude at 10²¹ per cm³. Phonon drag and polarons are left out, and whether the crystal can be so doped or so heated isn't calculated.", "The remaining notes are on the crystal's structure and ground state.", "The gap in r²SCAN is typically 20 to 30% too narrow, by our tests."], "caution": "Some of these results are doubtful; see the notes after them.", "values": {"net_doping_per_cm3": [1e+18, 1e+19, 1e+20, 1e+21], "seebeck_coefficient_microvolt_per_K": {"300 K": [-847, -649, -451, -259], "600 K": [-916, -718, -519, -321], "900 K": [-941, -742, -544, -345]}, "seebeck_coefficient_with_scattering_by_density_of_states_microvolt_per_K": {"300 K": [-772, -574, -377, -188], "600 K": [-890, -692, -494, -299], "900 K": [-933, -735, -537, -339]}, "conductivity_over_relaxation_time_1e18_per_ohm_m_s": {"300 K": [0.0045, 0.045, 0.45, 4.2], "600 K": [0.0027, 0.027, 0.27, 2.7], "900 K": [0.002, 0.02, 0.2, 2.0]}, "fermi_level_above_the_conduction_band_bottom_eV": {"300 K": [-0.19, -0.13, -0.07, -0.01], "600 K": [-0.45, -0.33, -0.21, -0.09], "900 K": [-0.73, -0.55, -0.37, -0.19]}, "conductivity_mass_in_electron_masses": {"300 K": [6.2, 6.2, 6.2, 6.6], "600 K": [10, 10, 10, 11], "900 K": [14, 14, 14, 14]}, "seebeck_mass_in_electron_masses": {"300 K": [15, 15, 16, 16], "600 K": [13, 13, 13, 13], "900 K": [11, 11, 11, 10]}, "highest_power_factor_over_relaxation_time_1e10_W_per_m_K2_s": {"300 K": 29, "600 K": 28, "900 K": 24}, "doping_at_that_power_factor_per_cm3": {"300 K": 1e+21, "600 K": 1e+21, "900 K": 1e+21}, "seebeck_coefficient_at_that_power_factor_microvolt_per_K": {"300 K": -259, "600 K": -321, "900 K": -345}, "gap_of_these_bands_eV": 3.47}, "structure": {"cell": {"a": 5.438}, "sites": [["Ce", "4a", 0, 0, 0], ["O", "8c", 0.25, 0.25, 0.25]], "relaxed_in": "r²SCAN", "starting_structure": "a measured one from the Crystallography Open Database"}, "ground_state": {"method": "r²SCAN", "program": "dft", "energy_above_hull_meV_per_atom": 0, "magnetic_order": "none"}, "notes_on_the_results": {"notes": ["The electrons are so heavy that they may hop rather than move in bands, which the calculation assumes.", "The bands are r²SCAN's, corrected by a fit to HSE06's own levels at 58 k-points. Near the edges the fit misses a point that is left out of it by about 4 meV, on average.", "The bands have a gap of 3.47 eV, against a gap of 2.13 eV in r²SCAN with spin–orbit coupling. HSE06 places f bands only roughly, so these results would be unreliable if the narrow f bands of Ce lay near a band edge, which this calculation doesn't tell.", "Within 0.3 eV of their bottom, the conduction bands have minima at L (4 valleys). Valleys with a barrier of under 15 meV between them count as one.", "The electrons are so heavy that their band is probably the f band of Ce, so these values are unreliable.", "The highest power factor is sought among the dopings of 10¹⁷ to 10²¹ per cm³ that give the coefficient the carriers' own sign, and leave the Fermi level within 0.5 eV of the gap. At 300, 600 and 900 K it is still rising at one of those limits."]}, "run_times": {"this_property": ["r²SCAN+SOC single point with band energies, 4 runs (3 atoms, 6×6×6 k-mesh): from 5 s (bands at 10 k-points) to 27 s (bands at 167 k-points) on 4 vCPUs (AMD EPYC), summing to 53 s.", "Gaussian-process model of a hybrid's correction to the bands, 3 runs: 2 s each on 4 vCPUs (AMD EPYC), summing to 6 s.", "HSE06+SOC single point with band energies, 2 runs (3 atoms, 5×5×5 k-mesh, light settings): 79 s (bands at 20 k-points) and 2.9 min (bands at 28 k-points) on 16 vCPUs.", "BoltzTraP2, band interpolation and Boltzmann transport (3 atoms, 11 bands, 174 irreducible k-points): 16 s on 4 vCPUs (AMD EPYC).", "BoltzTraP2, band interpolation and search for valleys (3 atoms, 11 bands, 174 irreducible k-points): 4 s on 4 vCPUs (AMD EPYC).", "Together these used 72 vCPU-minutes."]}}